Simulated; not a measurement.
{"formula": "BaRuIrGe2", "space_group": "I-4m2", "property": "orbital make-up of the electronic states", "method": {"name": "r²SCAN, with Löwdin's projections of the states", "program": "our DFT code", "known_error": "In our tests on 61 crystals, our DFT code and VASP agreed within 0.05 eV on a centre and 1 point on a share nine times in ten, but another choice of orbitals often changes a share by 10 to 60% of itself, and typically moves a centre by 0.1 eV, or by 0.3 for an early metal's d and 0.7 for a metal's p."}, "notes": ["Our DFT code projects the states on free atoms' orbitals, made orthogonal by Löwdin's method, and our own script averages over energy, so counts and shares are approximate.", "A shell's centre is the mean energy of the middle 80% of its filled states, over all its element's atoms, and its marks are the means around their 10% and 90% points. Its count includes its share of the bonds, so a formally empty shell has one too.", "Energies are from the Fermi level, and states are counted down to −12 eV, or −17 for Ba 5p, Ge 4s and Ge 4p. A shell may have gaps between its marks, so its centre is a mean and needn't be a level. Weight in a distant band can pull a mark far out, and the centre too.", "Densities of states are of both spins, and are converged to about 5%, except beside narrow peaks and in dips. Those at the Fermi level are averaged over about 0.1 eV, so beside a steep edge they take in its tail.", "The rest of the states lies in shells that aren't named, such as most elements' outer s, or in no orbital, as between the atoms. Most metals' empty p shells aren't projected on, so their neighbours' counts and shares take in part of that weight.", "The empty d shell of Ba is projected on for the shares, and not for the counts.", "The d shell of Ba is wide enough to take in part of the neighbours' states, so its weight at the Fermi level can be too high.", "These states are calculated without spin–orbit coupling, which would split Ba 5p and Ir 5d."], "structure": {"cell": {"a": 4.291, "c": 11.427}, "sites": [["Ba", "2a", 0, 0, 0], ["Ru", "2c", 0, 0.5, 0.25], ["Ir", "2d", 0, 0.5, 0.75], ["Ge", "4e", 0, 0, 0.3512]], "relaxed_in": "r²SCAN", "starting_structure": "a calculated one from the Alexandria database"}, "values": {"filled_shells": {"Ba 5p": {"electrons_per_atom": 6.0, "centre_eV": -13.32, "lower_mark_eV": -13.6, "upper_mark_eV": -12.3}, "Ru 4d": {"electrons_per_atom": 7.6, "centre_eV": -2.08, "lower_mark_eV": -4.7, "upper_mark_eV": -0.6}, "Ir 5d": {"electrons_per_atom": 8.2, "centre_eV": -2.83, "lower_mark_eV": -5.0, "upper_mark_eV": -1.0}, "Ge 4s": {"electrons_per_atom": 1.5, "centre_eV": -8.9, "lower_mark_eV": -10.0, "upper_mark_eV": -4.2}, "Ge 4p": {"electrons_per_atom": 3.0, "centre_eV": -3.23, "lower_mark_eV": -5.7, "upper_mark_eV": -1.1}}, "states_at_the_fermi_level_per_eV_per_atom": 0.37, "mean_states_per_eV_per_atom_in_ranges_from_the_fermi_level": {"−1.5 to 0 eV": 0.75, "−0.3 to 0 eV": 0.53, "0 to 0.3 eV": 0.28, "0 to 1.5 eV": 0.4}, "shares_at_the_fermi_level_percent": {"Ru 4d": 36, "Ge 4p": 22, "Ir 5d": 16, "Ba 5d": 15, "Ge 4s": 5, "the rest": 6}, "states_at_the_fermi_level_per_eV_per_atom_of_its_element": {"Ba 5d": 0.28, "Ru 4d": 0.66, "Ir 5d": 0.29, "Ge 4s": 0.046, "Ge 4p": 0.2}}, "ground_state": {"method": "r²SCAN", "program": "our DFT code", "energy_above_hull_meV_per_atom": 0, "magnetic_order": "none"}, "notes_on_the_results": {"notes": ["Within 1.5 eV of the Fermi level the density of states, per eV and atom and averaged over about 0.1 eV, is highest (1.28) at −0.95 eV. Within 1.5 eV of the Fermi level it is lowest (0.23) at +0.35 eV."]}, "run_times": {"this_property": ["Our DFT code, r²SCAN single point with density of states, 2 runs (5 atoms, 9×9×9 k-mesh, 16×16×16 k-mesh for the density of states): 77 to 78 s each on 4 vCPUs (AMD EPYC).", "Of these, the runs added for the analysis of the shells (methods run: r²SCAN) used 5.1 vCPU-minutes.", "Of these, the runs added for the analysis of the Fermi level (methods run: r²SCAN) used 5.2 vCPU-minutes.", "A calculation may also rest on runs that weren't added for it."]}}